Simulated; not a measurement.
{"formula": "CH5MnO4P", "space_group": "Pnma", "property": "orbital make-up of the electronic states", "method": {"name": "r²SCAN+rVV10, with Löwdin's projections of the states", "program": "our DFT code", "known_error": "In our tests on 61 crystals, our DFT code and VASP agreed within 0.05 eV on a centre and 1 point on a share nine times in ten, but another choice of orbitals often changes a share by 10 to 60% of itself, and typically moves a centre by 0.1 eV, or by 0.3 for an early metal's d and 0.7 for a metal's p."}, "notes": ["Our DFT code projects the states on free atoms' orbitals, made orthogonal by Löwdin's method, and our own script averages over energy, so counts and shares are approximate.", "A shell's centre is the mean energy of the middle 80% of its filled states, over all its element's atoms, and its marks are the means around their 10% and 90% points. Its count includes its share of the bonds, so a formally empty shell has one too.", "What a shell has below the lowest energy that is counted, as in the 2s bands of N, O and F, is left out, so its count can be short.", "Energies are from the valence-band top, and states are counted down to −12 eV. A shell may have gaps between its marks, so its centre is a mean and needn't be a level. Weight in a distant band can pull a mark far out, and the centre too.", "The shares of the highest filled and the lowest empty state are means over any states that are degenerate with them. Those within 0.3 eV can differ, since a flatter band nearby can outweigh that state.", "The remaining notes are on the crystal's structure and ground state.", "Without a U, the gap in r²SCAN+rVV10 of a compound with moments on an open d shell can be several times too narrow.", "r²SCAN+rVV10 can choose the wrong magnetic order, or give one to a crystal that really has none."], "caution": "Some of these results are doubtful; see the notes after them.", "values": {"filled_shells": {"Mn 3d": {"electrons_per_atom": 5.2, "centre_eV": -1.61, "lower_mark_eV": -4.9, "upper_mark_eV": -0.1}, "H 1s": {"electrons_per_atom": 0.5, "centre_eV": -6.8, "lower_mark_eV": -9.5, "upper_mark_eV": -4.8}, "C 2p": {"electrons_per_atom": 3.6, "centre_eV": -5.84, "lower_mark_eV": -7.5, "upper_mark_eV": -3.5}, "P 3p": {"electrons_per_atom": 1.2, "centre_eV": -6.75, "lower_mark_eV": -7.5, "upper_mark_eV": -4.6}, "O 2p": {"electrons_per_atom": 5.1, "centre_eV": -4.93, "lower_mark_eV": -8.5, "upper_mark_eV": -2.7}}, "shares_within_0.3_eV_of_the_valence_band_top_percent": {"Mn 3d": 69, "O 2p": 25, "C 2p": 1, "P 3p": 1, "the rest": 4}, "shares_within_0.3_eV_of_the_conduction_band_bottom_percent": {"H 1s": 35, "Mn 3d": 3, "O 2p": 2, "C 2p": 1, "the rest": 59}, "shares_of_the_highest_filled_state_percent": {"Mn 3d": 69, "O 2p": 26, "the rest": 4}, "shares_of_the_lowest_empty_state_percent": {"H 1s": 35, "O 2p": 1, "Mn 3d": 1, "C 2p": 1, "the rest": 62}}, "structure": {"cell": {"a": 16.972, "b": 5.778, "c": 4.82}, "sites": [["Mn", "4c", 0.2359, 0.25, 0.1777], ["H", "4c", 0.4645, 0.25, 0.0321], ["H", "8d", 0.018, 0.5969, 0.2178], ["H", "8d", 0.1472, 0.116, 0.7302], ["C", "4c", 0.4547, 0.25, 0.8084], ["P", "4c", 0.3513, 0.25, 0.7391], ["O", "4c", 0.1443, 0.25, 0.8525], ["O", "4c", 0.3381, 0.25, 0.4285], ["O", "8d", 0.186, 0.5362, 0.3839]], "relaxed_in": "r²SCAN+rVV10", "starting_structure": "a calculated one from the Materials Project"}, "ground_state": {"method": "r²SCAN+rVV10", "program": "our DFT code", "energy_above_hull_meV_per_atom": 40, "magnetic_order": "antiferromagnetic"}, "notes_on_the_results": {"notes": ["The rest of the states lies in shells that aren't named, such as most elements' outer s, or in no orbital, as between the atoms. At the conduction-band bottom it is so large that the named shells are a poor description. Most metals' empty p shells aren't projected on, so their neighbours' counts and shares take in part of that weight.", "The remaining notes are on the crystal's structure and ground state.", "The crystal's relaxation began in space group Pna2_1 with 48 atoms in the primitive cell, and ended within 0.03 Å of the higher symmetry of space group Pnma."]}, "run_times": {"this_property": ["Our DFT code, r²SCAN+rVV10 single point with density of states (48 atoms, 75 k-points, 480-point k-mesh for the density of states, spin-polarised): 8.1 min on 16 vCPUs (AMD EPYC)."]}}